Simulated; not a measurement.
{"formula": "Li6TeO6", "space_group": "R-3", "property": "refractive index and optical absorption", "method": {"name": "r²SCAN by independent particles, moved to HSE06's gap, without excitons, local fields, phonons or spin–orbit coupling", "program": "dft", "known_error": "In our tests on 54 crystals with direct gaps over 1.2 eV, it missed the refractive index measured below the gap by 3% on average, while Abbe numbers were about a quarter too high, and absorption near the edge was often only half the measured."}, "notes": ["If p, d or f levels of Te form a band edge, spin–orbit coupling mixes them, which can brighten a weak or forbidden transition, though not one that parity forbids.", "The remaining notes are on the crystal's structure and ground state.", "The gap in r²SCAN is typically 20 to 30% too narrow, by our tests."], "caution": "The crystal's structure or ground state is in some doubt; see the notes after the results.", "values": {"refractive_index_at_long_wavelengths": 1.69, "electronic_permittivity": 2.87, "refractive_index_at_589_nm": 1.71, "refractive_index_at_589_nm_by_polarisation": {"across c": 1.71, "along c": 1.72}, "birefringence_at_long_wavelengths": 0.003, "birefringence_at_589_nm": 0.004, "abbe_number": 49, "onset_of_direct_absorption_at_1_per_μm_eV": 5.58, "onset_above_band_gap_eV": 0.53, "onset_of_direct_absorption_at_10_per_μm_eV": 6.01, "direct_absorption_at_589_nm_per_μm": 0, "efficiency_of_an_ideal_solar_cell_0.5_μm_thick_by_direct_absorption_percent": 0.0}, "structure": {"cell": {"a": 7.889, "c": 6.96}, "sites": [["Li", "18f", 0.0272, 0.2685, 0.6731], ["Te", "3a", 0, 0, 0], ["O", "18f", 0.0642, 0.225, 0.1592]], "relaxed_in": "r²SCAN", "starting_structure": "a measured one from the Crystallography Open Database"}, "ground_state": {"method": "r²SCAN", "program": "dft", "energy_above_hull_meV_per_atom": 0, "magnetic_order": "none"}, "notes_on_the_results": {"notes": ["Every transition is moved up by 1.16 eV, which makes the least direct gap 5.24 eV, as in HSE06. The band gap in HSE06 is 5.04 eV, and without phonons nothing is absorbed between the two.", "The transition across r²SCAN's least direct gap, at Γ, is forbidden or nearly so: its Kane energy 2|p|²/m is under 0.01 eV. The first transition at that point whose mean Kane energy is 1 eV or more lies 0.35 eV higher.", "Direct absorption that is under 1 per μm, but can still matter in a thick piece, begins at the least direct gap of 5.24 eV.", "The polarisations' onsets lie close together: their spread, from where one reaches 1 per μm to where all do, is 0.01 eV.", "Up to 12 eV, the mean ε₂, smoothed, has peaks of 1.8 at 7.6 eV, 1.3 at 8.5 eV, 3.1 at 9.9 eV and 6.0 at 11.0 eV.", "The onsets share the error of HSE06's gap. In our tests on crystals other than halides to which it gave 4 to 6 eV, HSE06 missed 14 measured band gaps by 0.4 eV on average, nearly always too narrow, and 28 edges of absorption by as much, either way.", "The remaining notes are on the crystal's structure and ground state.", "Learned potentials relaxed some other structures of this formula and put them higher, and DFT didn't calculate them, so one may still be lower."]}, "run_times": {"this_property": ["HSE06 single point with band energies (13 atoms, 54 k-points, bands at 3 k-points): 11 s on 16 vCPUs (AMD EPYC).", "r²SCAN single point with independent-particle optics, 2 runs (13 atoms, 144 k-points): 6 s (1 k-point for the optics, 21 empty bands) and 3.9 min (32 empty bands) on 4 vCPUs (AMD EPYC).", "Together these used 19 vCPU-minutes."]}}